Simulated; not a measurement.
{"formula": "Be2C", "space_group": "Fm-3m", "property": "point defect", "of": {"defect": "Ga on Be's site"}, "method": {"name": "r²SCAN supercell at one k-point, searched from several starting structures in PBEsol, corrected for its size, and set against HSE06's band edges", "program": "VASP 6.6.1, with our DFT code for the band edges and the permittivity, and pydefect 0.10.1 for the correction"}, "notes": ["Charges from +1 to −1 were calculated, in a supercell of 108 atoms whose images lie 9.7 Å apart. There, at one mean-value k-point, away from Γ, VASP relaxed ten defect structures with PBEsol, and then, with r²SCAN, the best at each charge that the defect held. A relaxation stops, often at its first step in the second functional, once it is predicted to gain under 4 meV more in the first or 8 meV in the second, and that gain is counted. One that runs out of steps may have up to 50 meV left. The size correction (after Kumagai and Oba) uses a static permittivity of 14.5.", "Aligned by the mean electrostatic potential, HSE06's valence-band top lies 0.45 eV below r²SCAN's, and its conduction-band bottom 0.06 eV below r²SCAN's, whose gap is 1.52 eV with the supercell's settings. Unless it is said below, a deep level stays put while those edges move, so its depth changes by that edge's shift.", "Only the nearest neighbours are listed, so longer bonds may be left out.", "The remaining notes are on the crystal's structure and ground state.", "The gap in r²SCAN is typically 20 to 30% too narrow, by our tests."], "caution": "Some of these results are doubtful; see the notes after them.", "structure": {"cell": {"a": 4.321}, "sites": [["Be", "8c", 0.25, 0.25, 0.25], ["C", "4a", 0, 0, 0]], "relaxed_in": "r²SCAN", "starting_structure": "a measured one from the Crystallography Open Database"}, "values": {"host_band_gap_eV": 1.91, "stable_charges": [1, 0], "transition_levels": [{"charges": "+1/0", "above_valence_band_eV": 1.89, "below_conduction_band_eV": 0.02, "kind": "shallow donor"}], "formation_energy_with_fermi_level_at_valence_band_top_eV": {"+1": 2.09, "0": 3.98}, "formation_energy_with_fermi_level_in_mid_gap_eV": 3.05, "growth_for_these_energies": {"favours_the_defect": "most", "chemical_potentials_from_elements_at_0_K_eV": {"Ga": 0.0, "Be": -0.43}, "in_equilibrium_with": ["elemental C", "elemental Ga"]}}, "ground_state": {"method": "r²SCAN", "program": "our DFT code", "energy_above_hull_meV_per_atom": 0, "magnetic_order": "none"}, "notes_on_the_results": {"notes": ["The level (+1/0) is shallow: no deeper state of its electron was found by a search that began in PBEsol, and a hydrogen-like model with a calculated band mass of 0.29 free-electron masses binds it by roughly 0.019 eV.", "At a charge of +1, it has 4 C at 1.96 Å and 6 Be at 2.27 Å, where Be had 4 C at 1.87 Å and 6 Be at 2.16 Å.", "At a charge of −1 the extra electrons spread widely from each of the search's usual starting structures that settled in PBEsol, whose conduction band lies too low. So four distorted starting structures were relaxed again at a k-point where that band lies 0.92 eV higher. None gave a settled structure with those electrons localised in the gap. A DX centre isn't ruled out."], "on_the_method": {"known_error": "Twenty donors' levels were 0.15 eV from measured ones on average, but the seven deeper than 0.1 eV were 0.4 off and the worst 1.4; formation energies were 0.5 eV off for Schottky and Frenkel pairs, nearly all in halides, and a like calculation of neutral oxygen vacancies was 0.8 eV off."}}, "run_times": {"this_property": ["Our DFT code, r²SCAN single point (3 atoms, 432 k-points): 4 s on 4 vCPUs (AMD EPYC).", "Our DFT code, HSE06 single point with band energies (3 atoms, 432 k-points, bands at 1 k-point): 5 s on 16 vCPUs (AMD EPYC).", "Our DFT code, r²SCAN single point with band energies (3 atoms, 10×10×10 k-mesh, bands at 4 k-points): 4 s on 4 vCPUs (AMD EPYC).", "Our DFT code, r²SCAN DFPT Γ-point phonons, permittivity and Born charges with their ground state (3 atoms, 432 k-points, further k-points of its own for the field's response): 6 s on 4 vCPUs (AMD EPYC).", "pydefect, finite-size charge corrections, 9 runs: 2 s each on 4 vCPUs, summing to 18 s.", "Its runs, timed or not, include those on the perfect crystal, and any on an element, but not those behind its hull of competing phases."]}}